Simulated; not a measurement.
{"formula": "CaPt2Ga2", "space_group": "P4/nmm", "property": "relaxed structure and formation energy", "method": {"name": "r²SCAN", "program": "our DFT code", "known_error": "On alloys and other crystals with few anions or none in our tests, it missed measured formation enthalpies by 0.05 eV per atom and volumes by 1.5% on average. Its competing phases and elements may have used any of our builds. Put on one zero, their energies agreed within 0.13 meV per atom in nine of ten, but about one magnetic run in fifty ended in another state."}, "notes": ["A learned potential took the relaxation's first steps, and DFT finished it. No distortion of lower symmetry was looked for, except any that an order of spins or orbitals brings, so the crystal may be unstable against one.", "The values with spin–orbit coupling rest on a further run, with no atom moved. All the others leave it out. In our tests on six compounds, our DFT code and VASP differed by 0.01 eV per atom on average in the coupling's effect on the formation energy.", "The hull is built from a list of measured and predicted phases of these elements, in the same method. Most of those were relaxed by a learned potential and then loosely by DFT, which in a few left the potential's cell as it was.", "In our tests the cohesive energies of 22 transition metals missed by 0.4 eV per atom on average, and a compound carries its elements' errors in proportion.", "The states at the Fermi level are averaged over about 0.1 eV.", "A label such as Pt1 counts that element's sites, in the structure's order.", "The formation energy is relative to fcc Ca, fcc Pt and α-Ga."], "values": {"formation_energy_eV_per_atom": -0.955, "energy_above_hull_meV_per_atom": 0, "cohesive_energy_eV_per_atom": 4.78, "band_gap_eV": 0.0, "states_at_fermi_level_per_eV_per_atom": 0.43, "unenhanced_sommerfeld_coefficient_mJ_per_K2_per_mol_of_atoms": 1.01, "density_g_per_cm3": 10.2, "volume_Å3_per_atom": 18.55, "magnetic_order": "none", "formation_energy_with_spin_orbit_eV_per_atom": -0.933, "band_gap_with_spin_orbit_eV": 0.0, "states_at_fermi_level_with_spin_orbit_per_eV_per_atom": 0.41, "dimensions_of_bonding": 3, "is_polar": false, "nearest_neighbours_Å": {"Pt–Ga": 2.49, "Ca–Pt": 3.18}, "neighbours": {"Ca": "8 Pt (4 at 3.18 and 4 at 3.40 Å) and 8 Ga (4 at 3.19 and 4 at 3.41 Å)", "Pt1": "4 Ga at 2.52 Å, 4 Pt at 2.93 Å and 4 Ca at 3.40 Å [distorted cuboctahedron]", "Pt2": "5 Ga (1 at 2.49 and 4 at 2.54 Å) and 4 Ca at 3.18 Å", "Ga1": "4 Pt at 2.54 Å, 4 Ga at 2.93 Å and 4 Ca at 3.41 Å [distorted cuboctahedron]", "Ga2": "5 Pt (1 at 2.49 and 4 at 2.52 Å) and 4 Ca at 3.19 Å"}, "lowest_mixture_of_other_formulas": [{"formula": "Ca2Pt3Ga5", "space_group": "Ibam", "share_of_atoms": 0.4, "formation_energy_eV_per_atom": -0.875, "structure_is_by_analogy": true}, {"formula": "Ca2Pt4Ga3", "space_group": "Cmce", "share_of_atoms": 0.36, "formation_energy_eV_per_atom": -0.973, "structure_is_from": "Alexandria"}, {"formula": "CaPt3Ga2", "space_group": "P6/mmm", "share_of_atoms": 0.24, "formation_energy_eV_per_atom": -0.938, "structure_is_from": "OQMD"}], "energy_above_that_mixture_meV_per_atom": -30}, "structure": {"origin_choice": 2, "cell": {"a": 4.143, "c": 10.811}, "sites": [["Ca", "2c", 0.25, 0.25, 0.2498], ["Pt", "2a", 0.75, 0.25, 0], ["Pt", "2c", 0.25, 0.25, 0.6364], ["Ga", "2b", 0.75, 0.25, 0.5], ["Ga", "2c", 0.25, 0.25, 0.8665]], "relaxed_in": "r²SCAN", "before_relaxation": {"source": "a calculated one from the Open Quantum Materials Database", "space_group": "P4/nmm", "origin_choice": 2, "cell": {"a": 4.177, "c": 10.896}, "sites": [["Ca", "2c", 0.25, 0.25, 0.2516], ["Pt", "2a", 0.75, 0.25, 0], ["Pt", "2c", 0.25, 0.25, 0.6369], ["Ga", "2b", 0.75, 0.25, 0.5], ["Ga", "2c", 0.25, 0.25, 0.8661]]}}, "notes_on_the_results": {"notes": ["Another structure of this formula, one built by analogy with a form of BaPt₂Ga₂, in space group P2_1/c, lies 80 meV per atom above the crystal.", "The relaxed crystal is itself among the listed phases, one from OQMD.", "No lower state came from starting with parallel spins."]}, "run_times": {"relaxation_and_ground_state": ["The learned potential PET-MAD, first guess at the structure, which DFT may not use (10 atoms): 11 s on 4 vCPUs (AMD EPYC).", "Our DFT code, r²SCAN single point, 5 runs (10 atoms): from 11 s (64 k-points, spin-polarised) to 22 s (486 k-points) on 4 vCPUs (AMD EPYC), summing to 81 s.", "Our DFT code, r²SCAN relaxation (10 atoms, 196 k-points, 5 steps): 20 s on 4 vCPUs (AMD EPYC).", "Our DFT code, r²SCAN relaxation (10 atoms, 486 k-points, 4 steps): 11 s on 16 vCPUs (AMD EPYC).", "Our DFT code, r²SCAN single point with band energies (10 atoms, 256 k-points, bands at 126 k-points): 11 s on 16 vCPUs (AMD EPYC).", "Our DFT code, r²SCAN single point with density of states (10 atoms, 147 k-points, 1,176-point k-mesh for the density of states): 18 s on 4 vCPUs (AMD EPYC).", "Our DFT code, r²SCAN+SOC single point with density of states (10 atoms, 147 k-points, 1,176-point k-mesh for the density of states): 28 s on 16 vCPUs (AMD EPYC).", "Together these used 22 vCPU-minutes."]}}